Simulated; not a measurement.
{"formula": "CsAgVBr6", "space_group": "C2", "property": "orbital make-up of the electronic states", "method": {"name": "r²SCAN+U+rVV10 (U = 1 eV on V), with Löwdin's projections of the states", "program": "our DFT code", "known_error": "In our tests on eleven compounds of Cr to Ni, VASP's U, which acts on other orbitals than our DFT code's, gave the d states 1 to 9 points more of the valence edge, in one made the lowest empty state another band's, and moved the d states' centre up by up to 0.4 eV and the anion's p down by up to 0.6 in the five where those were compared, while another choice of orbitals often changes a share by 10 to 60% of itself."}, "notes": ["Our DFT code projects the states on free atoms' orbitals, made orthogonal by Löwdin's method, and our own script averages over energy, so counts and shares are approximate.", "A shell's centre is the mean energy of the middle 80% of its filled states, over all its element's atoms, and its marks are the means around their 10% and 90% points. Its count includes its share of the bonds, so a formally empty shell has one too.", "Energies are from the valence-band top, and states are counted down to −12 eV, or −17 for Cs 5p, V 3d and Br 4p. A shell may have gaps between its marks, so its centre is a mean and needn't be a level. Weight in a distant band can pull a mark far out, and the centre too.", "The U lowers the filled states of the shell that it acts on and raises the empty ones, so these figures depend on its size.", "The shares of the highest filled and the lowest empty state are means over any states that are degenerate with them. Those within 0.3 eV can differ, since a flatter band nearby can outweigh that state.", "The rest of the states lies in shells that aren't named, such as most elements' outer s, or in no orbital, as between the atoms. Most metals' empty p shells aren't projected on, so their neighbours' counts and shares take in part of that weight.", "The empty d shell of Cs isn't projected on, so the other atoms' shares take in part of that weight.", "These states are calculated without spin–orbit coupling, which would split Br 4p and Cs 5p.", "The remaining notes are on the crystal's structure and ground state.", "r²SCAN+U+rVV10 can choose the wrong magnetic order, or give one to a crystal that really has none.", "With a U, an order of the d orbitals can distort a crystal far more than it really does."], "caution": "The crystal's structure or ground state is in some doubt; see the notes after the results.", "values": {"filled_shells": {"Cs 5p": {"electrons_per_atom": 6.0, "centre_eV": -7.35, "lower_mark_eV": -7.4, "upper_mark_eV": -7.2}, "Ag 4d": {"electrons_per_atom": 9.6, "centre_eV": -3.3, "lower_mark_eV": -4.4, "upper_mark_eV": -1.4}, "V 3d": {"electrons_per_atom": 3.4, "centre_eV": -1.81, "lower_mark_eV": -3.9, "upper_mark_eV": -0.3}, "Br 4p": {"electrons_per_atom": 5.5, "centre_eV": -2.09, "lower_mark_eV": -3.9, "upper_mark_eV": -0.7}}, "shares_within_0.3_eV_of_the_valence_band_top_percent": {"Br 4p": 67, "V 3d": 16, "Ag 4d": 15, "the rest": 1}, "shares_within_0.3_eV_of_the_conduction_band_bottom_percent": {"Br 4p": 67, "Ag 4d": 27, "V 3d": 4, "the rest": 2}, "shares_of_the_highest_filled_state_percent": {"Br 4p": 77, "Ag 4d": 21, "V 3d": 1, "the rest": 1}, "shares_of_the_lowest_empty_state_percent": {"Br 4p": 66, "Ag 4d": 27, "V 3d": 4, "the rest": 3}}, "structure": {"cell": {"a": 7.144, "b": 11.391, "c": 7.983, "beta": 93.71}, "sites": [["Cs", "2a", 0, 0, 0], ["Ag", "2b", 0, 0.6953, 0.5], ["V", "2b", 0, 0.349, 0.5], ["Br", "4c", 0.1273, 0.5221, 0.6888], ["Br", "4c", 0.1552, 0.2148, 0.7065], ["Br", "4c", 0.2018, 0.8525, 0.667]], "relaxed_in": "r²SCAN+U+rVV10 (U = 1 eV on V)", "starting_structure": "a calculated one from the Alexandria database"}, "ground_state": {"method": "r²SCAN+U+rVV10", "program": "our DFT code", "energy_above_hull_meV_per_atom": 89, "magnetic_order": "antiferromagnetic", "kind_of_order_is_decided_in_this_method": false}, "notes_on_the_results": {"notes": ["The highest energy at which Cs 5p holds most of the states is −7.31 eV, and the next band begins 2.45 eV above that.", "The remaining notes are on the crystal's structure and ground state.", "The crystal's relaxation began in space group P312 with 9 atoms in the primitive cell, and didn't keep that symmetry.", "The magnetic order is undecided, since the lowest states are too close to rank with confidence.", "The gap depends on the order: in r²SCAN+U+rVV10 and on the same k-points, another state, with a net moment of 1.0 μB per formula unit, has a gap that is 0.06 eV narrower.", "The electrons with a U may settle in several states, and this is the lowest that a search found in this cell.", "The crystal has moments on Ag, which has no U, and in our tests on such compounds the gap in r²SCAN+U+rVV10 was typically a third of HSE06's."]}, "run_times": {"this_property": ["Our DFT code, r²SCAN+U+rVV10 single point with density of states (18 atoms, 75 k-points, 324-point k-mesh for the density of states, spin-polarised): 6.9 min on 16 vCPUs (Intel Xeon)."]}}